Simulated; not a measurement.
{"what": "Decomposition of RhH(PF3)4 in the gas", "formula": "RhP4HF12", "about": "The first step by which one uncharged molecule falls into two, in the gas, which competes with atomic layer deposition. Routes of several steps, chains of radicals, reactions between molecules and those on surfaces weren't searched, and any of them can be far faster. The molecule is a precursor, a co-reactant or a possible by-product of a cycle that deposits a conductor, and may never have been made. Formulas show which atoms are joined, and no multiple bonds.", "method": {"program": "The DFT code, in Gaussian basis sets, with all electrons and scalar relativity (X2C), but for the values that are marked as in plane waves.", "search": "The learned potential OrbMol-v2 searched each species' shapes, conformers and spins. It also ranked the breaking of every bond outside a ring, and the usual eliminations, in which an atom or group moves through a ring of up to six to another that then leaves. It sought the saddles of up to six with low products. DFT followed the loss of each ligand from a metal, and what the potential found likeliest of the rest. Retro-ene steps, those that break two bonds of a ring, and most within one alkyl group weren't searched.", "structures": "The lowest few forms of each low spin, and the saddles, were relaxed in PBE0-D3(BJ), which also gave the harmonic vibrations. That used x2c-TZVPPall on C and H, and the energies' basis on other atoms.", "energies": "Single points on those structures, each with a search for lower electronic states, in x2c-TZVPPall (quadruple zeta from K on) with added diffuse functions, and with no counterpoise correction. Open shells are unrestricted, and so is a singlet where that lowers it. Each species has the spin that is lowest in ωB97M-V, which is the main method, and a saddle has the molecule's. ωB97M(2) is a double hybrid, which can fail badly for a partly filled d shell.", "CCSD(T)": "On restricted Hartree–Fock orbitals, in x2c-TZVPPall, plus MP2's change on going to x2c-QZVPPall with added diffuse functions. Hf to Hg instead have cc-pwCVTZ-PP and cc-pwCVQZ-PP, with core potentials. The valence is correlated, with any shells just under it. It isn't extrapolated to a complete basis.", "plane_waves": "Four functionals that are used on metals' surfaces are shown for comparison, and enter no rate. They are PAW single points on the same structures and spins, with 10 Å or more between periodic images, and cutoffs centred on 510 or 570 eV. RPBE has no dispersion, and optB88-vdW is close kin to rev-vdW-DF2, so their agreement shows little.", "thermal_terms": "An ideal gas of rigid rotors with unscaled harmonic vibrations, in one conformer. The entropy of modes under about 100 cm⁻¹ is damped by Grimme's formula. All the methods share these terms, and the spin–orbit shift.", "charges_and_bond_orders": "Intrinsic charges come from the DFT code's own form of intrinsic atomic orbitals, and bond orders are Wiberg–Mayer indices in similar orbitals.", "rates": "A channel with a saddle has transition-state theory's rate, with no tunnelling. One without is a rough ceiling, as no path was calculated: the equilibrium constant, times the rate at which its products would rejoin at every collision of hard spheres 5 Å across. That ceiling and kT/h cap every channel. A barrier to rejoining, a change of spin or the need to line up can make the real rate lower by powers of ten. Each is then slowed to 100 Pa of N2 by Lindemann and Hinshelwood's formula, with strong collisions and harmonic states. They're forward rates alone, and an error of 10 kJ/mol changes one 8-fold at 300 °C. The shared entropies' error can be tenfold too, and isn't in the spread."}, "check_against_measurements": "On 25 measured binding enthalpies of neutral ligands (mostly CO on transition metals, and amines and ethers on group 13), ωB97M-V is off by a mean of 13 kJ/mol (12%), and misses the marks that were set beforehand. On 30 measured transition metals' bond enthalpies (nearly all to F, Cl or methyl, and none of them to Zr or Hf), ωB97M-V is off by a mean of 18 kJ/mol (4.8%), and passes the marks that were set beforehand. Those had too few cases like this molecule's fastest channel to check it. Against 5 measured rates of silanes' and aluminium alkyls' eliminations at high pressure, the rates were off by a mean factor of 18.1 in ωB97M-V, 19.8 in PBE0-D3(BJ) and 86.0 in r²SCAN-D4. As free-energy barriers, in ωB97M-V, 8 differences between them of over 0.2 eV (0.68 on average) were 29% off, and 100% had the right sign. So ωB97M-V missed our pass mark (tenfold, with differences under 50% off and 85% right in sign). No transition metal's rate was checked, nor the slowing at low pressure.", "searched": {"starts_of_the_molecule": 26, "channels_ranked_by_the_learned_potential": 6, "saddles_sought": 0, "saddles_that_it_found": 0}, "channels": [{"reaction": "RhH(PF3)4 → RhH(PF3)3 + PF3", "how": "a ligand leaves the metal", "products_less_the_molecule": {"enthalpy_at_298_K_kJ_per_mol": {"ωB97M-V": 123.5, "PBE0-D3(BJ)": 134.6, "r²SCAN-D4": 142.4, "ωB97M(2)": 139.5, "CCSD(T)": 130.8}, "agreement": "They agree on its sign, and span 19 kJ/mol, or 15% of ωB97M-V's.", "the_same_in_plane_waves": {"rev-vdW-DF2": 115.0, "r²SCAN+rVV10": 145.1, "optB88-vdW": 111.2, "RPBE": 77.3}, "spin–orbit_shift_within_those_kJ_per_mol (self-consistent two-component PBE0's)": 0.1, "PBE0-D3(BJ)_entropy_at_298_K_and_1_bar_J_per_mol_K": 193}, "ceiling_on_the_forward_rate_at_300_°C": {"log10_per_s_in_100_Pa_of_N2": {"ωB97M-V": 6.6, "PBE0-D3(BJ)": 6.5, "r²SCAN-D4": 6.3, "ωB97M(2)": 6.4, "CCSD(T)": 6.5}, "in_ωB97M-V": {"at_high_pressure": {"log10_per_s": 8.7, "Arrhenius_energy_kJ_per_mol": 124, "log10_of_the_prefactor_per_s": 20.1}, "log10_of_the_share_of_10_Pa_of_this_reactant_that_this_step_alone_would_split_at_equilibrium": 0.0}}}, {"reaction": "RhH(PF3)4 → Rh(PF3)4 + H", "how": "a ligand leaves the metal", "products_less_the_molecule": {"enthalpy_at_298_K_kJ_per_mol": {"ωB97M-V": 321.2, "PBE0-D3(BJ)": 306.2, "r²SCAN-D4": 309.1, "ωB97M(2)": 325.8}, "agreement": "They agree on its sign, and span 20 kJ/mol, or 6% of ωB97M-V's.", "the_same_in_plane_waves": {"rev-vdW-DF2": 309.8, "r²SCAN+rVV10": 309.7, "optB88-vdW": 305.0, "RPBE": 279.7}, "PBE0-D3(BJ)_entropy_at_298_K_and_1_bar_J_per_mol_K": 138}, "ceiling_on_the_forward_rate_at_300_°C": {"log10_per_s_in_100_Pa_of_N2": {"ωB97M-V": -11.5, "PBE0-D3(BJ)": -10.1, "r²SCAN-D4": -10.4, "ωB97M(2)": -11.9}, "in_ωB97M-V": {"at_high_pressure": {"log10_per_s": -11.5, "Arrhenius_energy_kJ_per_mol": 321, "log10_of_the_prefactor_per_s": 17.8}, "log10_of_the_share_of_10_Pa_of_this_reactant_that_this_step_alone_would_split_at_equilibrium": -9.0}}}], "these_channels_together": {"conditions": "10 Pa of the vapour in 100 Pa of N2. In ωB97M-V at 300 °C the fastest is RhH(PF3)4 → RhH(PF3)3 + PF3, which has only a ceiling. It's for single molecules, with no oligomer counted.", "fastest_of_them_at_300_°C": "the same in every method", "log10_of_the_ceiling_on_the_forward_rate_per_s": {"100 °C": {"ωB97M-V": 2.6, "PBE0-D3(BJ)": 1.1, "r²SCAN-D4": 0.0, "ωB97M(2)": 0.4, "CCSD(T)": 1.6}, "200 °C": {"ωB97M-V": 5.9, "PBE0-D3(BJ)": 5.0, "r²SCAN-D4": 4.2, "ωB97M(2)": 4.5, "CCSD(T)": 5.4}, "300 °C": {"ωB97M-V": 6.6, "PBE0-D3(BJ)": 6.5, "r²SCAN-D4": 6.3, "ωB97M(2)": 6.4, "CCSD(T)": 6.5}, "400 °C": {"ωB97M-V": 6.8, "PBE0-D3(BJ)": 6.7, "r²SCAN-D4": 6.7, "ωB97M(2)": 6.7, "CCSD(T)": 6.7}}, "spread_across_methods_in_powers_of_ten": {"100 °C": 2.6, "200 °C": 1.7, "300 °C": 0.3, "400 °C": 0.1}, "°C_at_which_the_ceiling_on_the_forward_rate_reaches_0.01_per_s": {"ωB97M-V": "under 25", "PBE0-D3(BJ)": 50, "r²SCAN-D4": 65, "ωB97M(2)": 60, "CCSD(T)": 40}, "°C_at_which_RhH(PF3)4 → RhH(PF3)3 + PF3_alone_would_split_1%_of_10_Pa_of_its_reactant_at_equilibrium": {"ωB97M-V": 80, "PBE0-D3(BJ)": 115, "r²SCAN-D4": 135, "ωB97M(2)": 125, "CCSD(T)": 100}}, "species": [{"species": "RhH(PF3)4", "spin_in_ωB97M-V": "singlet", "spins_relaxed_in_DFT": ["singlet"], "in_PBE0-D3(BJ)": {"ligands": [{"ligand": "PF3", "count": 3, "distances_Å": {"Rh–P": [2.21]}, "summed_bond_order": 0.58, "intrinsic_charge_e": 0.02}, {"ligand": "PF3", "count": 1, "distances_Å": {"Rh–P": [2.226]}, "summed_bond_order": 0.6, "intrinsic_charge_e": 0.1}, {"ligand": "H", "count": 1, "distances_Å": {"Rh–H": [1.593]}, "summed_bond_order": 0.52, "intrinsic_charge_e": -0.16}], "centre's_charge_e": {"intrinsic": 0.0, "Bader": -0.19}, "dipole_moment_D": 0.43, "highest_filled_level_eV": -7.84, "orbital_gap_eV": 6.45, "zero_point_energy_kJ_per_mol": 132.1, "entropy_at_298_K_J_per_mol_K": 630, "atoms_Å": "Rh 0.000 0.000 0.000; F -2.330 1.825 -1.443; P -1.212 0.761 -1.685; F -2.046 -0.249 -2.529; F -0.491 1.465 -2.874; F 0.737 -3.010 1.021; P -0.445 -2.031 0.750; F -1.297 -2.990 -0.135; F -1.213 -2.232 2.096; F -0.875 2.730 1.579; P -0.926 1.179 1.645; F -2.443 1.008 1.928; F -0.396 0.991 3.093; F 3.219 -0.293 0.456; P 2.077 0.734 0.186; F 2.455 1.780 1.283; F 2.736 1.446 -1.034; H 0.661 -0.844 -1.178"}}, {"species": "RhH(PF3)3", "spin_in_ωB97M-V": "singlet", "spins_relaxed_in_DFT": ["singlet"], "in_PBE0-D3(BJ)": {"ligands": [{"ligand": "PF3", "count": 2, "distances_Å": {"Rh–P": [2.192]}, "summed_bond_order": 0.64, "intrinsic_charge_e": 0.17}, {"ligand": "PF3", "count": 1, "distances_Å": {"Rh–P": [2.205]}, "summed_bond_order": 0.67, "intrinsic_charge_e": 0.11}, {"ligand": "H", "count": 1, "distances_Å": {"Rh–H": [1.615]}, "summed_bond_order": 0.52, "intrinsic_charge_e": -0.22}], "centre's_charge_e": {"intrinsic": -0.22, "Bader": -0.1}, "atoms_Å": "Rh 0.000 0.000 0.000; F 1.559 1.837 -2.114; P 1.777 0.709 -1.070; F 2.523 -0.318 -1.964; F 3.021 1.315 -0.352; F -0.539 1.215 2.967; P 0.473 0.386 2.119; F 1.769 1.152 2.522; F 0.629 -0.829 3.084; F -3.150 0.003 -0.600; P -2.043 -0.778 0.159; F -2.787 -0.942 1.520; F -2.309 -2.199 -0.406; H -0.375 -0.272 -1.547"}}, {"species": "PF3", "spin_in_ωB97M-V": "singlet", "in_PBE0-D3(BJ)": {"bond_lengths_Å": {"P–F": [1.57]}, "atoms_Å": "F 0.000 0.000 0.000; P -0.505 -0.450 -1.419; F -0.763 -1.964 -1.078; F -1.989 0.050 -1.281"}}, {"species": "Rh(PF3)4", "spin_in_ωB97M-V": "doublet", "spins_relaxed_in_DFT": ["doublet"], "in_PBE0-D3(BJ)": {"ligands": [{"ligand": "PF3", "count": 4, "distances_Å": {"Rh–P": [2.214]}, "summed_bond_order": 0.65, "intrinsic_charge_e": 0.03}], "centre's_charge_e": {"intrinsic": -0.11, "Bader": -0.2}, "atoms_Å": "Rh 0.000 0.000 0.000; F 1.867 2.616 -0.558; P 0.964 1.926 0.510; F 1.948 2.026 1.715; F 0.063 3.147 0.868; F -0.860 -0.009 3.146; P -1.420 -0.113 1.694; F -2.573 0.928 1.837; F -2.275 -1.405 1.872; F -0.869 -0.604 -3.085; P -1.357 -0.689 -1.607; F -2.732 0.029 -1.779; F -1.880 -2.158 -1.638; F 3.099 -1.001 0.268; P 1.810 -1.123 -0.602; F 1.728 -2.679 -0.669; F 2.469 -0.885 -1.995"}}, {"species": "H", "spin_in_ωB97M-V": "doublet"}], "relaxed_again_in_plane_waves": {"method": "From the same search, relaxed in rev-vdW-DF2 with the spin held, and with vibrations by finite differences. Its entropy is harmonic, at 1 bar, with softer modes raised to 50 cm⁻¹.", "species": [{"species": "RhH(PF3)4", "in_rev-vdW-DF2": {"spin": "singlet", "entropy_at_298_K_J_per_mol_K": 669, "wavenumbers_cm⁻¹_(imaginary_as_negative)": "15 18 19 20 36 36 54 54 58 156 158 158 191 191 194 199 208 208 255 255 281 332 343 343 344 345 362 362 365 475 475 481 500 640 640 802 802 810 820 824 824 836 837 843 859 860 895 1976"}}]}, "run_times": ["search over shapes, conformers and spins, with the learned potential OrbMol-v2, 4 runs (4 to 18 atoms): 14 to 173 s each on 4 vCPUs (AMD EPYC).", "rev-vdW-DF2 relaxations and vibrations in plane waves, in the DFT code (18 atoms): 1,504 s on 16 vCPUs (AMD EPYC).", "single points in four functionals in plane waves, in the DFT code, 3 runs (17 to 18 atoms): 74 to 101 s each on 16 vCPUs (AMD EPYC).", "PBE0-D3(BJ) relaxations and vibrations, in the DFT code, 2 runs (17 to 18 atoms): 866 to 1,968 s each on 16 vCPUs (AMD EPYC).", "single points in four functionals, with PBE0's charges and bond orders, in the DFT code, 2 runs (17 to 18 atoms): 112 to 129 s each on 16 vCPUs (AMD EPYC).", "survey of the ways to fall apart, with the learned potential OrbMol-v2 (18 atoms): 63 s on 4 vCPUs (AMD EPYC).", "PBE0 single points without and with spin–orbit coupling, in the DFT code, 3 runs (14 to 18 atoms): 31 to 568 s each on 8 vCPUs (AMD EPYC).", "CCSD(T) in a triple-zeta basis, and MP2 in a quadruple-zeta one, in the DFT code, 2 runs (14 to 18 atoms): 32 to 53 s each on one H200.", "PBE0-D3(BJ) relaxations and vibrations, in the DFT code (14 atoms): 988 s on 8 vCPUs (AMD EPYC).", "single points in four functionals, with PBE0's charges and bond orders, in the DFT code (14 atoms): 189 s on 8 vCPUs (AMD EPYC).", "single points in four functionals in plane waves, in the DFT code, 3 runs (1 to 14 atoms): 48 to 164 s each on 8 vCPUs (AMD EPYC).", "PBE0-D3(BJ) relaxations and vibrations, in the DFT code, 2 runs (1 to 4 atoms): 3 to 19 s each on 4 vCPUs (AMD EPYC).", "single points in four functionals, with PBE0's charges and bond orders, in the DFT code, 2 runs (1 to 4 atoms): 4 to 13 s each on 4 vCPUs (AMD EPYC).", "PBE0 single points without and with spin–orbit coupling, in the DFT code, 2 runs (1 to 4 atoms): 4 s each on 4 vCPUs (AMD EPYC).", "CCSD(T) in a triple-zeta basis, and MP2 in a quadruple-zeta one, in the DFT code, 2 runs (1 to 4 atoms): 2 to 8 s each on 4 vCPUs (AMD EPYC)."]}